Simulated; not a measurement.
{"material": "ZrMo₂ on BP(001)", "family": "metallic compounds on III–V and II–VI semiconductors", "design": {"semiconductor": "BP", "face": "(001)", "contact": "ZrMo2"}, "name": "ZrMo₂ on BP(001)", "semiconductor": "BP", "semiconductor_face": "(001)", "contact": "ZrMo2", "contact_structure": "relaxed from COD 1522745", "contact_space_group": "Fd-3m", "spin": "none, so any magnetic order is left out", "terminating_element": null, "segregated_element": null, "method": "Periodic cells of alternating semiconductor and contact, each with two interfaces and its own orientation of the contact, which takes the strain. The learned potential PET-MAD chose each cell's endings and arrangement. Our DFT code then relaxed all but the semiconductor's middle in r²SCAN (PAW, 480 eV). A barrier joins r²SCAN's Fermi level to the bulk's HSE06 band edges through the electrostatic potential in that middle, with spin–orbit coupling in the valence edge. It and the interface energy are means of the cell's two interfaces. The interface energy is against the bulk semiconductor and the strained contact, whose strain energy is the learned potential's, at the chemical potentials given, which are in the middle of any range that is left free, and against the pure element for any added atoms. That with no reservoir has each cell at the potentials that favour it least, of those that the two crystals allow. A relaxation has settled once its forces are under 0.12 eV/Å and the next step promises under 0.03 eV, or once they are under 0.35 eV/Å and two steps have gained under 0.03 eV.", "check_against_measurements": {"summary": "This method failed its comparison with measurements on such contacts. Against 47 published barriers of cleanly laid contacts on III–V crystals, nearly all pure metals and two on an antimony-covered face, it was 0.30 eV off (root mean square), and 0.19 eV too low on average. The difference between two contacts on one crystal was 0.22 eV off, which is worse than the 0.17 eV of predicting none, though the difference between two semiconductors under one metal did beat that. These compounds, the ordered alloys and interface energies are unchecked. So these values are this method's, and aren't known to be a real contact's.", "properties": {}}, "notes": ["with one cell, the barrier is that of the arrangement found, and another search could give a different one", "every interface is clean and at 0 K; the search lets the outer 3 to 4 Å of each crystal mix, which for a reactive metal can take up most or all of the contact, as that may be only 11 Å thick", "the search is short and can miss the lowest arrangement, and the barriers have no image lowering or band bending", "the k-mesh is shifted to leave out the zone's centre, so states at a band's very edge aren't sampled; a negative barrier means that the Fermi level lies in the band, and its size is rough", "VASP supplied the band edges' small steps from the k-mesh to the true extrema, and the spin–orbit shift"], "caution": "Some of these results are doubtful; see the notes after them.", "electron_barrier_eV": 0.99, "hole_barrier_eV": 0.95, "hse06_band_gap_eV": 1.95, "interface_energy_J_per_m2": 0.43, "interface_energy_with_no_reservoir_J_per_m2": 0.85, "values_are": "means over the cells", "cells_without_a_result": 0, "barrier_standard_error_eV": 0.28, "barrier_standard_error_is": "from the difference between a cell's two interfaces", "chemical_potentials_against_the_elements_eV": {"B": -0.48, "P": -0.48, "Zr": -0.2, "Mo": -0.1}, "cells": [{"contact_face": "(100)", "contact_strains_percent": [-5.6, -5.6], "area_angstrom2": 51.3, "formula": "B50Mo28P53Zr20", "electron_barrier_eV": 0.99, "hole_barrier_eV": 0.95, "interface_energy_J_per_m2": 0.43, "rough_electron_barriers_at_the_semiconductors_upper_and_lower_faces_from_the_field_in_its_middle_eV": [0.71, 1.27], "k_mesh": [4, 4, 1], "largest_force_eV_per_angstrom": 0.062, "relaxation_settled": true, "thickest_mixed_layer_angstrom": 1.4, "contact_atoms": 48, "contact_atoms_over_3.6_angstrom_from_the_semiconductors": 28, "structure_from_the_learned_potential": {"lattice_angstrom": [[3.205, 6.409, 0.0], [-6.409, 3.205, 0.0], [-1.011, 4.233, 40.207]], "species": ["Mo", "Mo", "Mo", "Mo", "Zr", "Zr", "Mo", "Mo", "Mo", "Mo", "Zr", "Zr", "P", "P", "P", "P", "Zr", "Zr", "B", "B", "B", "B", "B", "P", "P", "P", "P", "P", "B", "B", "B", "B", "B", "P", "P", "P", "P", "P", "B", "B", "B", "B", "B", "P", "P", "P", "P", "P", "B", "B", "B", "B", "B", "P", "P", "P", "P", "P", "B", "B", "B", "B", "B", "P", "P", "P", "P", "P", "B", "B", "B", "B", "B", "P", "P", "P", "P", "P", "B", "B", "B", "B", "B", "P", "P", "P", "P", "P", "B", "B", "B", "B", "B", "P", "P", "P", "P", "P", "B", "B", "B", "B", "B", "P", "P", "P", "P", "P", "B", "B", "B", "B", "B", "Zr", "Zr", "P", "P", "P", "P", "Zr", "Zr", "Mo", "Mo", "Mo", "Mo", "Zr", "Zr", "Mo", "Mo", "Mo", "Mo", "Zr", "Zr", "Mo", "Mo", "Mo", "Mo", "Zr", "Zr", "Mo", "Mo", "Mo", "Mo", "Zr", "Zr", "Mo", "Mo", "Mo", "Mo", "Zr", "Zr"], "cartesian_positions_angstrom": [[2.099, 5.084, -17.335], [-1.912, 1.088, -17.32], [-3.51, 5.895, -17.31], [-2.713, 3.499, -17.282], [-5.504, 3.931, -16.309], [-0.74, 5.512, -16.284], [1.291, 3.437, -15.305], [-2.667, 7.485, -15.278], [-3.533, 1.916, -15.273], [-1.095, 2.693, -15.256], [1.734, 6.177, -14.386], [-3.076, 4.556, -13.801], [-0.35, 4.563, -13.77], [-5.263, 2.981, -13.751], [-3.873, 7.04, -13.144], [-2.202, 1.952, -13.098], [-1.141, 6.795, -12.822], [0.464, 2.068, -12.754], [-1.638, 1.657, -11.323], [-4.01, 7.973, -11.271], [-4.062, 4.752, -11.256], [-2.309, 4.822, -11.218], [-2.263, 8.052, -11.092], [1.661, 6.408, -10.346], [-4.692, 6.393, -10.258], [-1.661, 3.239, -10.246], [-4.786, 3.221, -10.213], [-1.672, 6.394, -10.191], [0.026, 6.368, -9.154], [0.006, 3.23, -9.152], [0.003, 0.085, -9.077], [-3.212, 3.144, -9.027], [-3.212, 6.402, -8.961], [0.018, 4.803, -7.981], [-0.006, 1.647, -7.956], [0.01, 7.963, -7.952], [-3.208, 8.056, -7.93], [-3.209, 4.772, -7.904], [-1.587, 4.796, -6.81], [-1.599, 1.605, -6.806], [-1.597, 8.003, -6.807], [1.6, 4.821, -6.806], [-4.818, 4.813, -6.795], [-4.807, 3.201, -5.672], [1.602, 3.212, -5.67], [1.604, 6.415, -5.668], [-1.6, 3.202, -5.67], [-1.602, 6.403, -5.674], [0.0, 6.412, -4.535], [-3.204, 3.209, -4.535], [-3.204, 6.409, -4.536], [0.001, -0.004, -4.534], [0.001, 3.204, -4.534], [-3.205, 1.602, -3.399], [-3.205, 4.807, -3.399], [-3.205, 8.012, -3.399], [0.0, 1.602, -3.399], [0.0, 4.807, -3.399], [1.602, 4.807, -2.266], [-1.602, 1.602, -2.266], [-1.602, 4.807, -2.266], [-1.602, 8.012, -2.266], [-4.807, 4.807, -2.266], [1.602, 6.409, -1.133], [-1.602, 3.205, -1.133], [-1.602, 6.409, -1.133], [-4.807, 3.205, -1.133], [1.602, 3.205, -1.133], [-3.205, 6.409, 0.0], [0.0, 0.0, 0.0], [0.0, 3.205, 0.0], [0.0, 6.409, 0.0], [-3.205, 3.205, 0.0], [-3.205, 8.012, 1.133], [0.0, 1.602, 1.133], [0.0, 4.807, 1.133], [-3.205, 1.602, 1.133], [-3.205, 4.807, 1.133], [-1.602, 4.807, 2.266], [-1.602, 8.012, 2.266], [-4.807, 4.807, 2.266], [1.602, 4.807, 2.266], [-1.602, 1.602, 2.266], [-1.602, 6.409, 3.399], [-4.807, 3.205, 3.399], [1.602, 3.205, 3.399], [1.602, 6.409, 3.399], [-1.602, 3.205, 3.399], [-0.011, 3.194, 4.537], [0.006, 6.415, 4.522], [-3.207, 3.204, 4.541], [-3.209, 6.409, 4.527], [0.012, 0.009, 4.544], [-0.039, 4.81, 5.63], [-3.153, 1.598, 5.676], [-3.231, 4.813, 5.675], [-3.19, 8.009, 5.649], [-0.005, 1.603, 5.72], [1.566, 4.84, 6.693], [-1.541, 7.952, 6.761], [-1.651, 4.804, 6.769], [-4.819, 4.859, 6.868], [-1.574, 1.592, 6.906], [-4.744, 3.147, 7.899], [-1.62, 6.37, 7.966], [1.536, 6.3, 7.981], [-1.541, 3.271, 7.989], [1.641, 3.362, 7.986], [-3.307, 8.868, 8.945], [-3.115, 3.19, 9.042], [-3.159, 6.994, 9.022], [0.026, 3.903, 9.065], [-0.079, 5.774, 9.069], [-5.294, 4.84, 10.011], [-1.434, 8.363, 10.359], [-2.928, 4.11, 10.705], [2.595, 6.18, 10.77], [-0.452, 6.287, 11.112], [0.328, 3.546, 11.223], [-3.346, 6.55, 11.756], [-1.732, 1.814, 11.799], [-1.343, 4.553, 12.688], [1.121, 5.347, 12.72], [-3.838, 3.712, 12.903], [-2.813, 9.377, 12.932], [-0.904, 7.316, 13.81], [0.673, 2.556, 13.846], [-2.914, 5.343, 14.84], [-2.122, 2.944, 14.851], [-3.723, 7.743, 14.857], [1.88, 6.949, 14.861], [-0.118, 4.941, 15.807], [-4.918, 3.338, 15.881], [-2.115, 6.933, 16.846], [-0.519, 2.146, 16.854], [0.281, 7.729, 16.852], [-4.53, 6.152, 16.851], [2.283, 5.74, 17.869], [-2.524, 4.141, 17.862], [-1.323, 8.541, 18.872], [0.277, 3.739, 18.868], [-0.524, 6.138, 18.868], [-5.327, 4.543, 18.874], [-1.722, 1.732, 19.871], [-3.326, 6.545, 19.88], [-3.732, 3.732, 20.884], [1.082, 5.335, 20.892], [-1.32, 4.536, 20.884], [-2.928, 9.343, 20.902], [0.684, 2.542, 21.906], [-0.932, 7.342, 21.901]]}, "structure_relaxed_in_r2scan": {"lattice_angstrom": [[3.205, 6.409, 0.0], [-6.409, 3.205, 0.0], [-0.93, 4.363, 40.272]], "species": ["Mo", "Mo", "Mo", "Mo", "Zr", "Zr", "Mo", "Mo", "Mo", "Mo", "Zr", "Zr", "P", "P", "P", "P", "Zr", "Zr", "B", "B", "B", "B", "B", "P", "P", "P", "P", "P", "B", "B", "B", "B", "B", "P", "P", "P", "P", "P", "B", "B", "B", "B", "B", "P", "P", "P", "P", "P", "B", "B", "B", "B", "B", "P", "P", "P", "P", "P", "B", "B", "B", "B", "B", "P", "P", "P", "P", "P", "B", "B", "B", "B", "B", "P", "P", "P", "P", "P", "B", "B", "B", "B", "B", "P", "P", "P", "P", "P", "B", "B", "B", "B", "B", "P", "P", "P", "P", "P", "B", "B", "B", "B", "B", "P", "P", "P", "P", "P", "B", "B", "B", "B", "B", "Zr", "Zr", "P", "P", "P", "P", "Zr", "Zr", "Mo", "Mo", "Mo", "Mo", "Zr", "Zr", "Mo", "Mo", "Mo", "Mo", "Zr", "Zr", "Mo", "Mo", "Mo", "Mo", "Zr", "Zr", "Mo", "Mo", "Mo", "Mo", "Zr", "Zr", "Mo", "Mo", "Mo", "Mo", "Zr", "Zr"], "cartesian_positions_angstrom": [[2.043, 4.93, -17.271], [-1.961, 0.932, -17.256], [-3.561, 5.752, -17.292], [-2.754, 3.323, -17.244], [-5.548, 3.786, -16.278], [-0.815, 5.378, -16.206], [1.262, 3.27, -15.251], [-2.721, 7.337, -15.216], [-3.577, 1.785, -15.217], [-1.128, 2.526, -15.185], [1.689, 6.025, -14.31], [-3.121, 4.419, -13.693], [-0.392, 4.427, -13.724], [-5.287, 2.795, -13.627], [-3.928, 6.904, -13.096], [-2.23, 1.728, -13.045], [-1.219, 6.668, -12.815], [0.407, 1.94, -12.722], [-1.579, 1.662, -11.273], [-4.041, 7.964, -11.306], [-4.072, 4.766, -11.241], [-2.306, 4.815, -11.218], [-2.285, 8.105, -11.16], [1.658, 6.4, -10.317], [-4.673, 6.41, -10.23], [-1.655, 3.251, -10.226], [-4.805, 3.227, -10.201], [-1.68, 6.397, -10.197], [0.019, 6.381, -9.153], [0.016, 3.248, -9.148], [-0.005, 0.075, -9.063], [-3.214, 3.162, -9.03], [-3.206, 6.429, -8.955], [0.015, 4.816, -7.972], [-0.007, 1.653, -7.955], [0.007, 7.976, -7.948], [-3.201, 8.064, -7.911], [-3.205, 4.788, -7.904], [-1.589, 4.799, -6.805], [-1.601, 1.611, -6.806], [-1.593, 8.012, -6.797], [1.6, 4.83, -6.801], [-4.817, 4.822, -6.798], [-4.803, 3.21, -5.668], [1.6, 3.217, -5.669], [1.605, 6.42, -5.666], [-1.601, 3.206, -5.667], [-1.601, 6.407, -5.67], [0.0, 6.414, -4.534], [-3.203, 3.211, -4.532], [-3.205, 6.41, -4.534], [0.002, -0.002, -4.533], [0.0, 3.205, -4.532], [-3.205, 1.602, -3.399], [-3.205, 4.807, -3.399], [-3.205, 8.012, -3.399], [0.0, 1.602, -3.399], [0.0, 4.807, -3.399], [1.602, 4.807, -2.266], [-1.602, 1.602, -2.266], [-1.602, 4.807, -2.266], [-1.602, 8.012, -2.266], [-4.807, 4.807, -2.266], [1.602, 6.409, -1.133], [-1.602, 3.205, -1.133], [-1.602, 6.409, -1.133], [-4.807, 3.205, -1.133], [1.602, 3.205, -1.133], [-3.205, 6.409, 0.0], [0.0, 0.0, 0.0], [0.0, 3.205, 0.0], [0.0, 6.409, 0.0], [-3.205, 3.205, 0.0], [-3.205, 8.012, 1.133], [0.0, 1.602, 1.133], [0.0, 4.807, 1.133], [-3.205, 1.602, 1.133], [-3.205, 4.807, 1.133], [-1.602, 4.807, 2.266], [-1.602, 8.012, 2.266], [-4.807, 4.807, 2.266], [1.602, 4.807, 2.266], [-1.602, 1.602, 2.266], [-1.602, 6.409, 3.399], [-4.807, 3.205, 3.399], [1.602, 3.205, 3.399], [1.602, 6.409, 3.399], [-1.602, 3.205, 3.399], [-0.013, 3.197, 4.537], [0.004, 6.42, 4.517], [-3.209, 3.205, 4.544], [-3.211, 6.402, 4.53], [0.015, 0.015, 4.538], [-0.047, 4.821, 5.62], [-3.152, 1.6, 5.678], [-3.236, 4.808, 5.692], [-3.183, 8.014, 5.632], [-0.005, 1.607, 5.724], [1.57, 4.866, 6.649], [-1.54, 7.943, 6.757], [-1.647, 4.811, 6.783], [-4.833, 4.85, 6.896], [-1.571, 1.603, 6.913], [-4.759, 3.095, 7.915], [-1.628, 6.382, 7.978], [1.539, 6.303, 7.959], [-1.538, 3.281, 8.012], [1.64, 3.446, 7.931], [-3.295, 8.858, 8.923], [-3.115, 3.193, 9.069], [-3.191, 6.985, 9.048], [0.042, 3.946, 9.067], [-0.068, 5.763, 9.073], [-5.111, 4.94, 9.801], [-1.408, 8.378, 10.398], [-2.958, 4.072, 10.787], [2.726, 6.356, 10.709], [-0.411, 6.298, 11.134], [0.402, 3.505, 11.213], [-3.299, 6.508, 11.771], [-1.717, 1.799, 11.826], [-1.293, 4.532, 12.689], [1.156, 5.316, 12.713], [-3.812, 3.642, 12.974], [-2.832, 9.32, 12.908], [-0.884, 7.268, 13.845], [0.694, 2.524, 13.877], [-2.877, 5.299, 14.858], [-2.091, 2.911, 14.878], [-3.72, 7.694, 14.886], [1.9, 6.892, 14.879], [-0.089, 4.89, 15.854], [-4.903, 3.287, 15.905], [-2.088, 6.892, 16.891], [-0.49, 2.099, 16.9], [0.302, 7.687, 16.896], [-4.508, 6.096, 16.907], [2.316, 5.695, 17.925], [-2.498, 4.095, 17.92], [-1.293, 8.507, 18.943], [0.306, 3.702, 18.943], [-0.495, 6.108, 18.935], [-5.301, 4.508, 18.938], [-1.695, 1.696, 19.958], [-3.294, 6.5, 19.966], [-3.702, 3.697, 20.983], [1.102, 5.294, 20.973], [-1.292, 4.502, 20.98], [-2.891, 9.304, 20.979], [0.716, 2.503, 21.994], [-0.899, 7.311, 21.996]]}}], "notes_on_the_results": {"notes": ["in cell 1 the two interfaces together are rich in the semiconductor's anions, as the search could choose among a face's endings and add atoms; a real contact with fewer to draw on could have another barrier", "the search could add or remove atoms at the chemical potentials given, as if from a reservoir, and the interface energy includes what that gained; had the two crystals been their only source, with pure elements left over, the same cells would give 0.85 J/m², or less if those elements reacted in turn"]}, "run_times": ["structure search with the learned potential PET-MAD (151 atoms): 676 s on 16 vCPUs (AMD EPYC).", "r²SCAN relaxation in our DFT code (151 atoms): 200 s on 16 vCPUs (AMD EPYC).", "r²SCAN single point in our DFT code (151 atoms): 375 s on 16 vCPUs (AMD EPYC)."]}